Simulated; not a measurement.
{"formula": "Bi2Cu5B4O14", "space_group": "P-1", "property": "Bader charges", "method": {"name": "r²SCAN+U (U = 3 eV on Cu), with Bader's analysis of the density", "program": "our DFT code", "known_error": "In our tests on over 100 crystals, our DFT code's and VASP's mean charges of an element differed by 0.01 e in the median, and by about 0.3 e at most, in perchlorates, where our DFT code's match a calculation with all the electrons."}, "notes": ["Sites are numbered by element in the order of the structure's list, and are given only where an element's atoms differ by 0.05 e or more.", "A Bader charge is not an oxidation state: in a salt it's usually smaller, and in an alloy it also counts how the atoms share the space.", "Our own script averages the atoms' charges, and gives any maximum of the density on a bond between two like atoms of a non-metal or metalloid to those atoms.", "The values leave out spin–orbit coupling.", "The remaining notes are on the crystal's structure and ground state.", "In our tests on ten oxides and oxychlorides of divalent Cu, the gap in r²SCAN with a U missed measured ones by 0.4 eV on average, and was from 1.0 too narrow to 0.4 too wide.", "r²SCAN+U can choose the wrong magnetic order, or give one to a crystal that really has none.", "Where Cu is beyond divalent, the gap and the moments can be false: r²SCAN with a U gave both to LaCuO₃, whose films are paramagnetic metals (Wang et al., arXiv:2504.07369, 2025)."], "caution": "The crystal's structure or ground state is in some doubt; see the notes after the results.", "values": {"mean_charges_e": {"Bi": 1.92, "Cu": 1.23, "B": 2.42, "O": -1.4}, "charges_of_unlike_sites_e": {"Cu1": 1.26, "Cu2": 1.21, "Cu3": 1.26, "Cu4": 1.22, "O1": -1.48, "O2": -1.45, "O3": -1.15, "O4": -1.65, "O5": -1.45, "O6": -1.18, "O7": -1.48}, "mean_basin_volumes_Å3": {"Bi": 22.2, "Cu": 9.9, "B": 1.6, "O": 13.8}}, "structure": {"cell": {"a": 3.502, "b": 9.113, "c": 10.142, "alpha": 68.22, "beta": 82.26, "gamma": 83.56}, "sites": [["Bi", "2i", 0.0105, 0.3553, 0.3264], ["Cu", "1a", 0, 0, 0], ["Cu", "1e", 0.5, 0.5, 0], ["Cu", "1f", 0.5, 0, 0.5], ["Cu", "2i", 0.4533, 0.8226, 0.8483], ["B", "2i", 0.0154, 0.8672, 0.3084], ["B", "2i", 0.3697, 0.7061, 0.1683], ["O", "2i", 0.0618, 0.1265, 0.5591], ["O", "2i", 0.0968, 0.0102, 0.8086], ["O", "2i", 0.1381, 0.3432, 0.1176], ["O", "2i", 0.2158, 0.7306, 0.2934], ["O", "2i", 0.3947, 0.8286, 0.0405], ["O", "2i", 0.446, 0.8029, 0.6652], ["O", "2i", 0.4905, 0.5543, 0.1776]], "relaxed_in": "r²SCAN+U (U = 3 eV on Cu)", "starting_structure": "a calculated one from the Materials Project"}, "ground_state": {"method": "r²SCAN+U", "program": "our DFT code", "energy_above_hull_meV_per_atom": 13, "magnetic_order": "ferrimagnetic", "kind_of_order_is_decided_in_this_method": false}, "notes_on_the_results": {"notes": ["The remaining notes are on the crystal's structure and ground state.", "The magnetic order is undecided, since the lowest states are too close to rank with confidence."]}, "run_times": {"this_property": ["Our DFT code, r²SCAN+U single point with Bader charges (25 atoms, 144 k-points, spin-polarised): 81 s on 16 vCPUs (Intel Xeon)."]}}